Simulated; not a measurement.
{"formula": "Sr(NO3)2", "space_group": "Fdd2", "property": "second-order optical susceptibility", "method": {"name": "r²SCAN perturbation theory to third order, for the electrons at low frequency with the ions held", "program": "The DFT code, with our own scripts for the figures over directions", "known_error": "In our tests on 17 crystals with gaps over 1.5 eV in r²SCAN, a main entry was typically 15% from the one measured with infrared light and at worst 3 times it, in NaNO₂, and small entries were far rougher."}, "notes": ["The response has local fields but no excitons, and keeps r²SCAN's own gap, which is about 3.9 eV on its k-mesh, though a mesh can miss the band edges.", "d is half of χ⁽²⁾, in Voigt's notation with x, y and z along a, b and c. Symmetry, and Kleinman's at low frequency, gives the entries that aren't listed, and all change sign in the inverted crystal.", "A powder's d is Kurtz and Perry's root mean square over orientations, which ignores phase matching. The largest d is a size, without its sign.", "Miller's ratio is the powder's d over the cube of the mean linear susceptibility.", "A direction in square brackets is a lattice vector's.", "The remaining notes are on the crystal's structure and ground state.", "The gap in r²SCAN is typically 20 to 30% too narrow, by our tests."], "caution": "The crystal's structure or ground state is in some doubt; see the notes after the results.", "values": {"powder_d_pm_per_V": 0.54, "largest_d_with_pump_and_harmonic_polarised_alike_pm_per_V": 0.76, "light_polarised_for_that_d": "along [101]", "d_pm_per_V": {"d31": -0.75, "d33": 0.61, "d32": 0.35}, "refractive_indices_for_light_polarised": {"along a": 1.616, "along b": 1.606, "along c": 1.479}, "miller_ratio_pm_per_V": 0.174}, "measured": ["Measured on Sr(NO3)2 (cubic, Pa-3): refractive index 1.567 (at 589 nm).", "Measured on Sr(NO3)2 (cubic, Pa-3): refractive index 1.5665 (at 589 nm).", "Measured on Sr(NO3)2 (Pa-3): refractive index 1.588 (single crystal, at 589 nm, 298 K).", "Measured on Sr(NO3)2 (Pa-3): refractive index 1.567 (at 589.3 nm, 293 K)."], "structure": {"cell": {"a": 11.276, "b": 12.289, "c": 6.965}, "sites": [["Sr", "8a", 0, 0, 0], ["N", "16b", 0.0265, 0.215, 0.6307], ["O", "16b", 0.0186, 0.3642, 0.2162], ["O", "16b", 0.0352, 0.1994, 0.1182], ["O", "16b", 0.1235, 0.4601, 0.8096]], "relaxed_in": "r²SCAN", "starting_structure": "a calculated one from the Alexandria database"}, "ground_state": {"method": "r²SCAN", "program": "dft", "energy_above_hull_meV_per_atom": 29, "magnetic_order": "none"}, "notes_on_the_results": {"notes": ["The remaining notes are on the crystal's structure and ground state.", "The crystal lies 29 meV per atom above another structure of this formula, a measured one (COD 9011344) in space group Pa-3."]}, "run_times": {"this_property": ["r²SCAN DFPT Raman tensors and χ⁽²⁾ with their ground state (18 atoms, 3×3×3 k-mesh, further k-points of its own for the field's response): 37 s on 16 vCPUs (Intel Xeon)."]}}